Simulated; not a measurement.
{"formula": "Nb2Fe3Al", "space_group": "P6_3/mmc", "property": "plasma frequency and Fermi velocity", "method": {"name": "r²SCAN", "program": "The DFT code and BoltzTraP2 26.3.1", "known_error": "In our tests on 28 metals, its plasma frequencies missed the measured ones by 13% in the median and were mostly too high, most of all in the magnets Fe and FeSn, at 1.7 and 2.6 times the measured."}, "notes": ["BoltzTraP2 interpolated the bands from 675 irreducible k-points. The sums over the Fermi surface are at 300 K, without spin–orbit coupling. The plasma frequency is Drude's, unscreened. All electrons are taken to have one mean free path λ, which isn't calculated. Correlations that make electrons heavier are left out.", "These are the figures of the magnetic order that is given, and can change much with that order.", "The remaining notes are on the crystal's structure and ground state.", "r²SCAN can give a metal moments that are too large, or that the real one lacks, and can choose the wrong order."], "structure": {"cell": {"a": 4.872, "c": 8.106}, "sites": [["Nb", "4f", "1/3", "2/3", 0.0627], ["Fe", "6h", 0.8284, 0.6568, 0.25], ["Al", "2a", 0, 0, 0]], "relaxed_in": "r²SCAN", "starting_structure": "a calculated one, made by putting other elements into a structure from the Materials Project or the Crystallography Open Database and relaxing it with the learned potential PET-OMat"}, "values": {"plasma_frequency_eV": 2.27, "rms_fermi_velocity_1e5_m_per_s": 1.79, "resistivity_times_mean_free_path_1e-16_ohm_m2": 19.3, "lowest_plasma_frequency_eV": 2.12, "highest_plasma_frequency_eV": 2.54, "resistivity_times_mean_free_path_along_best_axis_1e-16_ohm_m2": 14.7, "resistivity_times_mean_free_path_along_worst_axis_1e-16_ohm_m2": 22.8}, "ground_state": {"method": "r²SCAN", "program": "dft", "energy_above_hull_meV_per_atom": 0, "magnetic_order": "antiferromagnetic"}, "notes_on_the_results": {"notes": ["The plasma frequency is 2.12 eV in the ab plane and 2.54 along c, with a root mean square of 2.27. On their own k-mesh, these sums have 0.86 states per eV and atom at the Fermi level.", "The resistivity times λ is 22.8 × 10⁻¹⁶ Ω m² in the ab plane and 14.7 along c, with a harmonic mean of 19.3."]}, "run_times": {"this_property": ["r²SCAN single point with band energies, 8 runs (12 atoms, 600 k-points, spin-polarised): from 22 s (bands at 56 k-points) to 86 s (bands at 320 k-points) on 16 vCPUs (AMD EPYC), summing to 6.8 min.", "BoltzTraP2, band interpolation and Boltzmann transport, 4 runs (12 atoms, 16 bands): from 5 s (56 irreducible k-points) to 11 s (675 irreducible k-points) on 4 vCPUs (AMD EPYC), summing to 28 s.", "Together these used 1.8 vCPU-hours."]}}